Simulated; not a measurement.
{"material": "amorphous Y₂O₃ on monolayer WS₂", "family": "amorphous insulators on monolayer channels", "design": {"channel": "WS2", "host": "Y", "guest": null, "share": 0.5, "nitrogen": 0}, "what": "one periodic stack of amorphous Y₂O₃ and monolayer WS₂, with two interfaces", "formula": "W12Y44H8O70S24", "method": "A stack is periodic, with one perfect trigonal prismatic sheet of 12 formula units between the two faces of a film of the insulator. The film was melted and quenched alone by the learned potential PET-MAD, with every mass set to 25 u, and four hydrogens on each face, which extra anions balance (two H₂O in an oxide). Restraints kept it within 21 Å, the anions apart, and each hydrogen on an anion near its face. That potential, with D3's dispersion, laid the sheet on the film and set the stack's height. Then r²SCAN+rVV10 relaxed its atoms for up to about eight steps at Γ, and r²SCAN at one other k-point lined up the sheet and the film's middle by the potentials at their atoms. The insulator's edges are medians over 6 cells of the glass alone, which PET-MAD quenched and r²SCAN relaxed. They are from PBE0 with 1/ε∞ of exact exchange, in one snapshot of PET-MAD's zero-point and 300 K vibrations. The sheet is cut from the 2H crystal, as r²SCAN+rVV10 relaxes that. Its edges are the free sheet's in HSE06, each moved as spin–orbit coupling moves r²SCAN's. The code is our DFT code, but for the crystal, the spin–orbit shifts and the glass's ε∞, which are VASP's.", "check_against_measurements": {"summary": "This method failed its check, against 20 barriers for holes by photoemission on MoS₂ and WS₂ of one or more layers. A change of insulator was 1.31 eV off (root mean square), where 0.5 was allowed and predicting no change gives 1.28. The values were 1.0 eV off, and the worst, one each of TiO₂ and ZnO, 2.5 eV. Three changes of channel on silica were 0.95 eV off, against 0.57. Six conduction edges by internal photoemission were from 0.4 eV too low to 1.4 eV too high. These figures are from before hydrogen was tethered to the anions in the melt. The channel's gap, which the barrier for electrons subtracts, is unchecked, as are the density, the permittivity and the bonds.", "properties": {}}, "caveats": ["The barriers rest on the dipoles of the film's faces, which the potential and the assumed amount of hydrogen set, and the standard errors leave that out. The potential feels no long-range field, and nothing keeps a film unpolarised. So a stack's barriers are for the film's middle, between faces whose own can differ by 2 eV. An insulator that is grown on a sheet may meet it quite differently, and its screening of the sheet's gap isn't included.", "A stack has a gap if r²SCAN gives it over 0.3 eV at its one k-point. The others are averaged in, and the mean is unsound if they are the majority.", "By our own rule, a cell is partly crystallised if its cations' strongest Bragg peak is over half a perfect crystal's. Glassy ones have 0.15 to 0.4 of it, and some lie between.", "The hybrid's gaps of these glasses can miss those of real films by about 2 eV either way. Silica's is 9.9 eV against a measured 8.9 (Afanas'ev and Stesmans, 2000).", "The quick quench leaves defects in some films, such as molecules of water, or silicon with under four anions."], "caution": "Some of these results are doubtful; see the notes after them.", "against_photoemission": "In this design's mean, the barrier for holes is 1.70 eV below one group's measured value.", "this_stack": {"electron_barrier_ev": 2.721, "hole_barrier_ev": null, "r2scan_gap_at_one_k_point_ev": 1.599}, "mean_of_all_stacks": {"electron_barrier_ev": 3.091, "hole_barrier_ev": null, "percent_with_a_gap": 100.0}, "partly_crystallised": false, "strongest_bragg_peak_of_the_cations": 0.454, "closest_pair_across_without_hydrogen": {"atoms": "S–O", "angstrom": 2.63}, "hydrogens_on_no_anion": 0, "quench_ps": 13.8, "structure_from_learned_potential": {"lattice_angstrom": [[10.97, 0.0, 0.0], [-5.485, 9.5, 0.0], [0.0, 0.0, 25.395]], "sites_fractional": [["W", 0.143, 0.6883, 0.0607], ["S", 0.8118, 0.3578, 0.9976], ["S", 0.8115, 0.3556, 0.1207], ["W", 0.3119, 0.0248, 0.061], ["S", 0.9784, 0.6899, 0.9987], ["S", 0.9776, 0.6891, 0.1218], ["W", 0.1446, 0.1897, 0.0597], ["S", 0.8109, 0.8551, 0.9988], ["S", 0.8118, 0.8573, 0.1221], ["W", 0.311, 0.524, 0.0597], ["S", 0.979, 0.1892, 0.9981], ["S", 0.9789, 0.191, 0.1211], ["W", 0.479, 0.8566, 0.0606], ["S", 0.146, 0.5248, 0.9978], ["S", 0.1435, 0.5219, 0.121], ["W", 0.4787, 0.3568, 0.0603], ["S", 0.1454, 0.0226, 0.9989], ["S", 0.1434, 0.0227, 0.1211], ["W", 0.6452, 0.6896, 0.0611], ["S", 0.3123, 0.3568, 0.9985], ["S", 0.3104, 0.358, 0.1205], ["W", 0.8118, 0.0227, 0.0599], ["S", 0.4797, 0.6899, 0.9993], ["S", 0.4765, 0.6898, 0.1219], ["W", 0.6459, 0.1899, 0.059], ["S", 0.31, 0.8576, 0.0013], ["S", 0.3115, 0.8565, 0.1222], ["W", 0.8115, 0.523, 0.0601], ["S", 0.4767, 0.1895, 0.9987], ["S", 0.482, 0.1911, 0.1206], ["W", 0.9772, 0.8554, 0.0603], ["S", 0.6444, 0.5233, 0.999], ["S", 0.6443, 0.5217, 0.1221], ["W", 0.9781, 0.3565, 0.0591], ["S", 0.6442, 0.0214, 0.9978], ["S", 0.6456, 0.0248, 0.1214], ["Y", 0.3523, 0.8587, 0.6388], ["O", 0.1583, 0.7824, 0.8191], ["Y", 0.6943, 0.869, 0.6529], ["Y", 0.6928, 0.1755, 0.4155], ["O", 0.7127, 0.548, 0.5242], ["O", 0.9666, 0.0644, 0.5098], ["Y", 0.0982, 0.2816, 0.4693], ["O", 0.4685, 0.6534, 0.428], ["O", 0.3158, 0.6109, 0.6258], ["O", 0.0162, 0.8669, 0.5609], ["Y", 0.0093, 0.451, 0.3039], ["O", 0.56, 0.2154, 0.2531], ["Y", 0.6271, 0.2967, 0.7984], ["Y", 0.9628, 0.9232, 0.4417], ["O", 0.4965, 0.0896, 0.6308], ["Y", 0.3047, 0.0802, 0.2891], ["O", 0.0055, 0.7511, 0.4451], ["O", 0.4867, 0.5959, 0.5333], ["Y", 0.484, 0.1173, 0.5387], ["O", 0.7239, 0.2562, 0.5626], ["Y", 0.3664, 0.4452, 0.5907], ["O", 0.5063, 0.8545, 0.6917], ["O", 0.8331, 0.507, 0.2998], ["Y", 0.9885, 0.1113, 0.3327], ["O", 0.1743, 0.5197, 0.242], ["Y", 0.0696, 0.5704, 0.4348], ["O", 0.8362, 0.8089, 0.8233], ["O", 0.833, 0.1999, 0.327], ["O", 0.6824, 0.5207, 0.784], ["O", 0.9365, 0.6834, 0.7199], ["O", 0.0284, 0.5531, 0.5229], ["Y", 0.5617, 0.5316, 0.4627], ["Y", 0.7792, 0.7578, 0.5464], ["O", 0.4013, 0.6724, 0.3295], ["Y", 0.986, 0.4075, 0.7545], ["Y", 0.1465, 0.0997, 0.5591], ["O", 0.3707, 0.8806, 0.5532], ["Y", 0.7934, 0.4181, 0.5019], ["Y", 0.0044, 0.1839, 0.6717], ["O", 0.1331, 0.3388, 0.3173], ["O", 0.1535, 0.0884, 0.8061], ["O", 0.1129, 0.0962, 0.2717], ["O", 0.1276, 0.7248, 0.6149], ["Y", 0.7878, 0.0943, 0.5374], ["O", 0.4925, 0.0508, 0.8061], ["O", 0.1104, 0.0724, 0.645], ["Y", 0.6054, 0.3883, 0.3156], ["O", 0.8696, 0.8719, 0.3608], ["O", 0.052, 0.2516, 0.7547], ["O", 0.5999, 0.6786, 0.7171], ["O", 0.2793, 0.7611, 0.4537], ["O", 0.5654, 0.2581, 0.4667], ["O", 0.0944, 0.4508, 0.8463], ["O", 0.3175, 0.3775, 0.6849], ["O", 0.255, 0.9852, 0.3677], ["Y", 0.6087, 0.674, 0.8028], ["O", 0.7347, 0.7923, 0.4617], ["Y", 0.1562, 0.8036, 0.519], ["O", 0.391, 0.7874, 0.8996], ["O", 0.0993, 0.647, 0.3516], ["O", 0.1916, 0.5925, 0.7456], ["O", 0.6327, 0.8831, 0.2608], ["O", 0.7641, 0.06, 0.8323], ["O", 0.8102, 0.0988, 0.628], ["O", 0.0924, 0.1346, 0.4084], ["O", 0.5479, 0.1946, 0.3571], ["O", 0.8293, 0.9934, 0.7229], ["O", 0.3786, 0.907, 0.2811], ["Y", 0.276, 0.9907, 0.7807], ["O", 0.5157, 0.8131, 0.8091], ["Y", 0.0339, 0.836, 0.6527], ["O", 0.1476, 0.4404, 0.4133], ["O", 0.6157, 0.3697, 0.6629], ["Y", 0.8854, 0.6549, 0.3648], ["Y", 0.0964, 0.5143, 0.5995], ["Y", 0.5743, 0.9969, 0.8756], ["O", 0.7972, 0.7443, 0.6352], ["Y", 0.9307, 0.6824, 0.8038], ["Y", 0.3713, 0.6033, 0.7083], ["Y", 0.4811, 0.7883, 0.4984], ["O", 0.4545, 0.5408, 0.2381], ["O", 0.9696, 0.378, 0.6648], ["Y", 0.6326, 0.002, 0.7563], ["Y", 0.931, 0.0308, 0.8007], ["O", 0.3464, 0.3548, 0.4447], ["Y", 0.7217, 0.2485, 0.6482], ["O", 0.5804, 0.9561, 0.3732], ["O", 0.662, 0.8693, 0.5666], ["O", 0.3803, 0.5209, 0.7992], ["Y", 0.6148, 0.0657, 0.2953], ["O", 0.6031, 0.0251, 0.4864], ["Y", 0.3804, 0.7062, 0.2495], ["Y", 0.3257, 0.8271, 0.3677], ["O", 0.261, 0.0429, 0.4968], ["Y", 0.2732, 0.3057, 0.7725], ["Y", 0.3252, 0.4639, 0.3709], ["Y", 0.2784, 0.6647, 0.8264], ["Y", 0.2444, 0.3333, 0.2486], ["Y", 0.3875, 0.1964, 0.6666], ["O", 0.883, 0.2591, 0.4708], ["O", 0.6208, 0.2242, 0.8839], ["Y", 0.6305, 0.7782, 0.3712], ["O", 0.3718, 0.3073, 0.3202], ["O", 0.3717, 0.2443, 0.5819], ["O", 0.7381, 0.2383, 0.7395], ["O", 0.8694, 0.4559, 0.8218], ["Y", 0.3537, 0.1659, 0.4208], ["Y", 0.7148, 0.5722, 0.6961], ["O", 0.6383, 0.5661, 0.3706], ["O", 0.2547, 0.954, 0.6949], ["O", 0.1481, 0.3308, 0.5641], ["O", 0.4185, 0.2282, 0.7564], ["O", 0.3406, 0.2097, 0.211], ["O", 0.8377, 0.4612, 0.4149], ["H", 0.5291, 0.2214, 0.2181], ["H", 0.5178, 0.547, 0.2106], ["H", 0.2653, 0.1424, 0.189], ["H", 0.6998, 0.8825, 0.2366], ["H", 0.9315, 0.4436, 0.8466], ["H", 0.6793, 0.2875, 0.9112], ["H", 0.3333, 0.7797, 0.9293], ["H", 0.0874, 0.388, 0.874]]}, "structure_after_r2scan": {"lattice_angstrom": [[10.97, 0.0, 0.0], [-5.485, 9.5, 0.0], [0.0, 0.0, 25.395]], "sites_fractional": [["W", 0.1296, 0.7205, 0.0586], ["S", 0.7989, 0.3895, 0.9957], ["S", 0.7968, 0.3869, 0.1194], ["W", 0.2979, 0.0565, 0.0591], ["S", 0.9639, 0.7209, 0.9962], ["S", 0.9629, 0.7206, 0.1202], ["W", 0.1298, 0.2208, 0.0582], ["S", 0.7955, 0.8858, 0.9966], ["S", 0.7978, 0.8885, 0.1205], ["W", 0.2962, 0.5543, 0.0589], ["S", 0.964, 0.2209, 0.9961], ["S", 0.9633, 0.2213, 0.12], ["W", 0.4633, 0.8871, 0.0587], ["S", 0.1316, 0.5554, 0.9962], ["S", 0.1291, 0.5541, 0.1205], ["W", 0.4639, 0.3873, 0.0589], ["S", 0.1307, 0.0545, 0.9965], ["S", 0.1284, 0.0531, 0.1195], ["W", 0.63, 0.7206, 0.0595], ["S", 0.2972, 0.3882, 0.9969], ["S", 0.2958, 0.3864, 0.1203], ["W", 0.7975, 0.0539, 0.0581], ["S", 0.4644, 0.7203, 0.9976], ["S", 0.4622, 0.7211, 0.1211], ["W", 0.6309, 0.2217, 0.0567], ["S", 0.2966, 0.8898, 0.9984], ["S", 0.2967, 0.888, 0.1208], ["W", 0.7972, 0.5544, 0.058], ["S", 0.4624, 0.2217, 0.9961], ["S", 0.468, 0.2221, 0.1196], ["W", 0.963, 0.887, 0.058], ["S", 0.6297, 0.5549, 0.9969], ["S", 0.6313, 0.5535, 0.1206], ["W", 0.9647, 0.3884, 0.0579], ["S", 0.6297, 0.0519, 0.9961], ["S", 0.6311, 0.0561, 0.1195], ["Y", 0.3557, 0.8455, 0.6395], ["O", 0.1588, 0.7712, 0.8196], ["Y", 0.6967, 0.8565, 0.6541], ["Y", 0.692, 0.1573, 0.4167], ["O", 0.7276, 0.5388, 0.5226], ["O", 0.9716, 0.0541, 0.5115], ["Y", 0.102, 0.2721, 0.4714], ["O", 0.4752, 0.6426, 0.4313], ["O", 0.3206, 0.5982, 0.6259], ["O", 0.0186, 0.8534, 0.5617], ["Y", 0.0141, 0.4402, 0.3027], ["O", 0.5644, 0.2127, 0.2551], ["Y", 0.6297, 0.2836, 0.7961], ["Y", 0.9718, 0.9152, 0.4437], ["O", 0.5014, 0.0769, 0.6309], ["Y", 0.3236, 0.0835, 0.2913], ["O", 0.012, 0.7406, 0.4446], ["O", 0.5033, 0.5854, 0.5365], ["Y", 0.4878, 0.1048, 0.5399], ["O", 0.7286, 0.2438, 0.5626], ["Y", 0.3723, 0.4324, 0.5921], ["O", 0.5076, 0.8402, 0.6937], ["O", 0.8429, 0.5042, 0.2988], ["Y", 0.0003, 0.1081, 0.334], ["O", 0.1804, 0.5093, 0.2408], ["Y", 0.0762, 0.5619, 0.4336], ["O", 0.838, 0.7975, 0.8241], ["O", 0.8439, 0.1944, 0.3219], ["O", 0.6845, 0.509, 0.7848], ["O", 0.938, 0.6717, 0.7212], ["O", 0.0349, 0.5381, 0.5219], ["Y", 0.5702, 0.5195, 0.4639], ["Y", 0.7797, 0.7432, 0.5476], ["O", 0.416, 0.6684, 0.3306], ["Y", 0.9905, 0.3979, 0.754], ["Y", 0.149, 0.0869, 0.5609], ["O", 0.3728, 0.8682, 0.554], ["Y", 0.8005, 0.4031, 0.5004], ["Y", 0.004, 0.1682, 0.6738], ["O", 0.1443, 0.3361, 0.32], ["O", 0.1548, 0.0749, 0.8053], ["O", 0.1281, 0.0975, 0.2742], ["O", 0.1302, 0.7099, 0.615], ["Y", 0.79, 0.0794, 0.538], ["O", 0.4941, 0.0373, 0.8047], ["O", 0.1108, 0.0586, 0.6464], ["Y", 0.6247, 0.3803, 0.3244], ["O", 0.8801, 0.8676, 0.3623], ["O", 0.0565, 0.242, 0.7563], ["O", 0.6026, 0.6682, 0.7192], ["O", 0.2851, 0.7518, 0.4536], ["O", 0.5695, 0.2444, 0.4671], ["O", 0.0984, 0.4446, 0.8491], ["O", 0.3252, 0.3667, 0.6856], ["O", 0.2585, 0.9777, 0.3676], ["Y", 0.6107, 0.6598, 0.8047], ["O", 0.7427, 0.7864, 0.463], ["Y", 0.1584, 0.7891, 0.5199], ["O", 0.3651, 0.8011, 0.9003], ["O", 0.1105, 0.6391, 0.3509], ["O", 0.1967, 0.5844, 0.7468], ["O", 0.6226, 0.8855, 0.2449], ["O", 0.766, 0.0508, 0.8336], ["O", 0.8127, 0.0854, 0.6287], ["O", 0.1033, 0.1273, 0.4105], ["O", 0.5457, 0.173, 0.3574], ["O", 0.8319, 0.9815, 0.7247], ["O", 0.3857, 0.9028, 0.2826], ["Y", 0.2766, 0.9772, 0.7802], ["O", 0.5197, 0.801, 0.8156], ["Y", 0.0364, 0.8217, 0.653], ["O", 0.1581, 0.4333, 0.4169], ["O", 0.6201, 0.3555, 0.6664], ["Y", 0.9011, 0.6549, 0.364], ["Y", 0.1007, 0.5, 0.5994], ["Y", 0.5723, 0.9876, 0.8752], ["O", 0.7985, 0.7311, 0.6363], ["Y", 0.9322, 0.6702, 0.8052], ["Y", 0.3744, 0.5911, 0.7089], ["Y", 0.483, 0.7742, 0.5015], ["O", 0.4547, 0.547, 0.2266], ["O", 0.9747, 0.3652, 0.6654], ["Y", 0.6362, 0.988, 0.7577], ["Y", 0.9336, 0.0197, 0.8025], ["O", 0.3563, 0.3457, 0.4455], ["Y", 0.7259, 0.2357, 0.6484], ["O", 0.5954, 0.9493, 0.3716], ["O", 0.6628, 0.8567, 0.5682], ["O", 0.3814, 0.5096, 0.8002], ["Y", 0.6232, 0.0583, 0.2939], ["O", 0.6038, 0.0089, 0.487], ["Y", 0.3839, 0.7039, 0.2516], ["Y", 0.3343, 0.8228, 0.3686], ["O", 0.2617, 0.0292, 0.4982], ["Y", 0.2776, 0.2943, 0.7727], ["Y", 0.3352, 0.46, 0.3734], ["Y", 0.2812, 0.6551, 0.8277], ["Y", 0.2613, 0.3379, 0.2513], ["Y", 0.3919, 0.1828, 0.6675], ["O", 0.8833, 0.2416, 0.4705], ["O", 0.6156, 0.2138, 0.8826], ["Y", 0.6432, 0.7717, 0.3774], ["O", 0.395, 0.3185, 0.3175], ["O", 0.3755, 0.2306, 0.583], ["O", 0.7424, 0.2224, 0.7392], ["O", 0.8713, 0.4421, 0.8212], ["Y", 0.3522, 0.1513, 0.4243], ["Y", 0.7164, 0.5609, 0.6975], ["O", 0.6537, 0.5628, 0.3739], ["O", 0.2578, 0.9411, 0.6943], ["O", 0.1551, 0.3212, 0.5643], ["O", 0.4192, 0.2129, 0.7568], ["O", 0.3284, 0.1962, 0.2072], ["O", 0.8413, 0.4465, 0.4115], ["H", 0.5453, 0.2267, 0.2192], ["H", 0.5511, 0.5693, 0.2252], ["H", 0.232, 0.1207, 0.203], ["H", 0.6958, 0.8787, 0.2268], ["H", 0.9332, 0.4296, 0.846], ["H", 0.6809, 0.2813, 0.9073], ["H", 0.2902, 0.8195, 0.9091], ["H", 0.0926, 0.3719, 0.8718]]}, "definitions": "The barrier for holes is the channel's valence edge less the insulator's, and that for electrons is the insulator's conduction edge less the channel's. By our own rule, the glass's valence edge passes over one filled level for every 20 anions, which in oxides usually puts it 0.2 to 0.7 eV under the highest, and with nitrogen can put it further. Its conduction edge passes over up to as many empty levels that are spread over fewer than ten atoms.", "notes_on_the_results": {"caveats": ["Half or more of this design's stacks partly crystallised, so its mean barriers aren't those of a wholly amorphous insulator."], "why_null": "The main method's barriers for holes are left null, as their mean misses the measurements on this pair by over 1 eV. So are any other method's that miss by as much, and any estimate that is made from them. Those for electrons share the same line-up and weren't compared, so they're doubtful too."}, "run_times": ["r²SCAN and HSE06 on the channel in our DFT code, 2 runs (3 to 12 atoms): 22 to 28 s each on 16 vCPUs (AMD EPYC, Intel Xeon).", "melt, quench and vibrations of the glass with PET-MAD, 6 runs (100 atoms): 794 to 1,457 s each on 4 vCPUs (AMD EPYC, Intel Xeon).", "r²SCAN relaxation of the glass in our DFT code, 6 runs (100 atoms): 71 to 793 s each on 16 vCPUs (AMD EPYC, Intel Xeon).", "levels of the glass in our DFT code, once with HSE06 and twice with dielectric-dependent PBE0, 6 runs (100 atoms): 268 to 374 s each on 16 vCPUs (AMD EPYC, Intel Xeon).", "melt and quench of the film with PET-MAD, 16 runs (122 atoms): 1,244 to 1,571 s each on 4 vCPUs (AMD EPYC).", "relaxation of the sheet on the film with PET-MAD and D3, 16 runs (158 atoms): 348 to 735 s each on 4 vCPUs (AMD EPYC).", "r²SCAN+rVV10 relaxation of the stack in our DFT code, 16 runs (158 atoms): 58 to 243 s each on 16 vCPUs (AMD EPYC, Intel Xeon)."]}